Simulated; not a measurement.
{"guest": "O", "face": "Co(0001)", "about": "O on the face and between the atoms under it. That bears on whether it gathers at the face of a growing film of Co, or is buried in it.", "coverage": "1 O atom in the cell, or 2.1 on each nm²", "method": "Plane-wave PAW DFT in VASP 6.6.1, with its usual datasets at 450 eV. rev-vdW-DF2 made the structures, from the proposals of the learned potential PET-MAD. RPBE, BEEF-vdW and r²SCAN+rVV10 are single points on those, with all lengths scaled to each one's own lattice. The face is an ideal one, in a small cell with no other defect, and energies are electronic unless they say otherwise. The slab is Co54, 10.0 Å thick with its lowest 18 atoms held, in a cell of 0.48 nm² by 23.5 Å. Its k-mesh is 3×3 for structures and 5×5 for energies, which are extrapolated from a Gaussian smearing of 0.2 eV, and have a dipole correction. The slab is a ferromagnet in every run, and rev-vdW-DF2's nonlocal term has its form for spin. Against rev-vdW-DF2's, lengths are +1.7% in RPBE, +1.2% in BEEF-vdW, -0.2% in r²SCAN+rVV10. A depth is measured from the surface that a ball of radius 4 Å traces as it rolls over the film's nuclei. An atom is on the face where that is negative, shallow down to 2.15 Å, and deep from there to 4.3 Å.", "search": "PET-MAD relaxed 59 starts of the atom, on the face and under it, and found 8 minima that leave the other atoms on their sites. DFT relaxed the lowest few of each zone, and also started in up to three shallow holes where PET-MAD has no minimum. A zone's state is the lowest that ended there. Any structure in which whole planes of the film had slid was set aside, even if lower, since these values are for the unfaulted film. PET-MAD then tried 0 bands between near minima, and 0 pushes of the atom. A top is the highest saddle that DFT converged on the lowest route that was found between two states, and was followed down on both sides. A route may begin at any site on the face whose depth is less than −0.8 Å, since moves along the face are taken to be easier. A lower state or route may exist, and a hop this near the face needn't have the bulk's barrier.", "known_errors": ["Our check against measurements, mostly quoted ones, had only lone atoms in pure metals, with no halogen and only two on a lattice site. It added the interstitials' zero-point energies. For the deepest H's energy against the enthalpy of solution in the bulk, in 14 cases (H), rev-vdW-DF2 was off by a mean 0.11 eV (24% of their mean size), and by 21% in the changes between them, which met our mark. The first figure is 42% in RPBE, 52% in BEEF-vdW and 23% in r²SCAN+rVV10. For the face's state against the deepest, beside the enthalpy of segregation, in 15 cases (C, S, Si and H), rev-vdW-DF2 was off by a mean 0.29 eV (23% of their mean size), and by 56% in the changes between them, which missed our mark. The first figure is 25% in RPBE, 25% in BEEF-vdW and 30% in r²SCAN+rVV10. Those on a lattice site were off by 0.70 eV (50%) and 0.75 eV (79%), against measurements that we had marked beforehand as weak.", "For the barriers against measured ones, most of which are of diffusion in the bulk and were set beside the inner hop's, in 15 cases (C, H, N and O), rev-vdW-DF2 was off by a mean 0.24 eV (18% of their mean size), and by 34% in the changes between them, which missed our mark. The first figure is 17% in RPBE, 19% in BEEF-vdW and 19% in r²SCAN+rVV10.", "In random samples, the differences between a case's states and tops moved by a mean 0.01 eV (1% of their mean size) and at most 0.10 eV, in 174 cases, with two more k-points each way in rev-vdW-DF2. Lone atoms' formation energies then moved by a mean 0.01 eV (1% of their mean size) and at most 0.14 eV, in 171 cases. The Bader charges' grid wasn't tested.", "Our DFT code, a second code with its own datasets, differed on the energies between states and tops by a mean 0.02 eV (1% of their mean size) and at most 0.14 eV, in 122 cases, and in r²SCAN+rVV10 by a mean 0.02 eV (1% of their mean size) and at most 0.15 eV, in 122 cases. It didn't repeat the formation energies.", "On lattice sites, a larger slab moved those differences in rev-vdW-DF2 by a mean 0.11 eV (13% of their mean size) and at most 0.53 eV, in 18 cases, and the formation energies by a mean 0.09 eV (5% of their mean size) and at most 0.59 eV, in 20 cases.", "Between the atoms, a larger slab moved those differences in rev-vdW-DF2 by a mean 0.08 eV (4% of their mean size) and at most 0.37 eV, in 9 cases, and the formation energies by a mean 0.05 eV (4% of their mean size) and at most 0.20 eV, in 9 cases.", "With three times the starts, on the same potential, 1 of 119 states and 1 of 15 tops were new or over 0.05 eV lower."], "states": {"on the face": {"formation_energy_eV": {"from": "H2O less H2, in the gas", "rev-vdW-DF2": -0.37, "RPBE": 0.0, "BEEF-vdW": -0.18, "r²SCAN+rVV10": -0.38, "range": "0.38 eV, 163% of their mean size", "signs": "too near zero to tell"}, "in_rev-vdW-DF2": {"depth_Å": -1.39, "height_over_the_clean_face's_outermost_atoms_Å": 1.19, "nearest_neighbours_Å": {"Co": [1.85, 1.85, 1.85]}, "bader_charge_e": -0.88, "largest_move_of_a_film_atom_Å": 0.1, "strain_energy_of_the_film_without_its_guests_on_the_structures_mesh_eV": 0.12, "change_of_the_cell's_moment_μB": 0.1, "wavenumbers_cm-1": "370 371 484", "it_and_its_neighbours_Å": "O 0.00 0.00 1.19; Co 1.28 -0.74 0.08; Co 0.00 1.48 0.08; Co -1.28 -0.74 0.08"}}, "shallow": {"formation_energy_eV": {"from": "H2O less H2, in the gas", "rev-vdW-DF2": 2.16, "RPBE": 2.62, "BEEF-vdW": 2.38, "r²SCAN+rVV10": 2.2, "range": "0.46 eV, 20% of their mean size", "signs": "agree"}, "energy_over_that_on_the_face_eV": {"rev-vdW-DF2": 2.54, "RPBE": 2.62, "BEEF-vdW": 2.56, "r²SCAN+rVV10": 2.58, "range": "0.08 eV, 3% of their mean size", "signs": "agree"}, "in_rev-vdW-DF2": {"depth_Å": 0.5, "height_over_the_clean_face's_outermost_atoms_Å": -0.67, "nearest_neighbours_Å": {"Co": [1.85, 1.85, 1.85, 1.99, 1.99, 1.99]}, "bader_charge_e": -1.07, "largest_move_of_a_film_atom_Å": 0.28, "strain_energy_of_the_film_without_its_guests_on_the_structures_mesh_eV": 1.15, "change_of_the_cell's_moment_μB": 0.3, "wavenumbers_cm-1": "351 492 495", "it_and_its_neighbours_Å": "O 0.00 0.00 -0.67; Co -1.43 0.82 0.17; Co 1.43 0.83 0.17; Co 0.00 -1.65 0.17; Co 0.00 1.50 -1.97; Co 1.30 -0.75 -1.97; Co -1.30 -0.75 -1.97"}}, "deep": {"formation_energy_eV": {"from": "H2O less H2, in the gas", "rev-vdW-DF2": 2.21, "RPBE": 2.65, "BEEF-vdW": 2.43, "r²SCAN+rVV10": 2.09, "range": "0.56 eV, 24% of their mean size", "signs": "agree"}, "energy_over_that_on_the_face_eV": {"rev-vdW-DF2": 2.59, "RPBE": 2.65, "BEEF-vdW": 2.61, "r²SCAN+rVV10": 2.46, "range": "0.19 eV, 7% of their mean size", "signs": "agree"}, "in_rev-vdW-DF2": {"depth_Å": 2.75, "height_over_the_clean_face's_outermost_atoms_Å": -2.9, "nearest_neighbours_Å": {"Co": [1.9, 1.9, 1.9, 1.9, 1.9, 1.9]}, "bader_charge_e": -1.06, "largest_move_of_a_film_atom_Å": 0.2, "strain_energy_of_the_film_without_its_guests_on_the_structures_mesh_eV": 0.87, "change_of_the_cell's_moment_μB": 0.5, "wavenumbers_cm-1": "484 492 496", "it_and_its_neighbours_Å": "O 0.00 0.00 -2.90; Co 1.33 0.77 -4.00; Co -1.33 0.77 -4.00; Co 0.00 -1.54 -4.00; Co 0.00 1.55 -1.79; Co 1.34 -0.77 -1.79; Co -1.34 -0.77 -1.79"}}}, "barriers": {"rates": "By transition-state theory for one atom, at kT/h over the highest in free energy of the top and the two states, with no tunnelling or count of equivalent paths. Only that atom vibrates, harmonically and as in rev-vdW-DF2, with modes under 50 cm⁻¹ raised to that. At a top it has the two modes across its own motion.", "°C": [200, 300, 400], "from the face to the shallow state": {"route": "PET-MAD had no route, so DFT searched from the straight line between the buried state and a near site on the face.", "methods_in_which_the_top_lies_under_a_state_so_that_the_barrier_is_only_the_rise": ["RPBE"], "inward": {"barrier_eV": {"rev-vdW-DF2": 2.57, "RPBE": 2.62, "BEEF-vdW": 2.56, "r²SCAN+rVV10": 2.77, "range": "0.21 eV, 8% of their mean size"}, "rev-vdW-DF2_zero_point_change_to_the_top_eV": 0.0, "rev-vdW-DF2_prefactor_at_300_°C_per_s": "5.2e+12", "log10_rate_constant_per_s": {"rev-vdW-DF2": [-14.7, -9.9, -6.5], "RPBE": [-15.0, -10.1, -6.6], "BEEF-vdW": [-14.5, -9.8, -6.4], "r²SCAN+rVV10": [-16.8, -11.6, -8.0], "range": [2.3, 1.8, 1.6]}}, "outward": {"barrier_eV": {"rev-vdW-DF2": 0.04, "RPBE": 0.0, "BEEF-vdW": 0.0, "r²SCAN+rVV10": 0.19, "range": "0.19 eV, of values near zero"}, "rev-vdW-DF2_zero_point_change_to_the_top_eV": -0.01, "rev-vdW-DF2_prefactor_at_300_°C_per_s": "5.9e+12", "log10_rate_constant_per_s": {"rev-vdW-DF2": [12.5, 12.5, 12.6], "RPBE": [13.0, 13.1, 13.1], "BEEF-vdW": [12.8, 12.8, 12.8], "r²SCAN+rVV10": [10.8, 11.2, 11.4], "range": [2.2, 1.9, 1.7]}}, "top_in_rev-vdW-DF2": {"depth_Å": 0.07, "height_over_the_clean_face's_outermost_atoms_Å": -0.29, "nearest_neighbours_Å": {"Co": [1.78, 1.78, 1.78, 2.21, 2.21, 2.21]}, "bader_charge_e": -1.02, "largest_move_of_a_film_atom_Å": 0.33, "strain_energy_of_the_film_without_its_guests_on_the_structures_mesh_eV": 1.36, "change_of_the_cell's_moment_μB": -0.4, "wavenumbers_cm-1": "588 590", "it_and_its_neighbours_Å": "O 0.00 0.00 -0.29; Co 1.49 0.86 0.15; Co -1.49 0.86 0.15; Co 0.00 -1.72 0.15; Co 0.00 1.46 -1.94; Co 1.27 -0.73 -1.94; Co -1.27 -0.73 -1.94"}, "minima_on_its_two_sides_in_rev-vdW-DF2": {"outer": {"is": "on the face", "depth_Å": -1.4, "eV_against_the_top_on_the_structures_mesh": -2.49}, "inner": {"is": "shallow", "depth_Å": 0.49, "eV_against_the_top_on_the_structures_mesh": -0.06}}}, "from the shallow state to the deep state": {"route": "PET-MAD had no route, so DFT searched from the straight line between the two states.", "inward": {"barrier_eV": {"rev-vdW-DF2": 1.76, "RPBE": 1.59, "BEEF-vdW": 1.67, "r²SCAN+rVV10": 1.68, "range": "0.17 eV, 10% of their mean size"}, "rev-vdW-DF2_zero_point_change_to_the_top_eV": 0.01, "rev-vdW-DF2_prefactor_at_300_°C_per_s": "5.1e+12", "log10_rate_constant_per_s": {"rev-vdW-DF2": [-6.1, -2.8, -0.5], "RPBE": [-4.3, -1.3, 0.8], "BEEF-vdW": [-5.2, -2.1, 0.1], "r²SCAN+rVV10": [-5.3, -2.2, 0.1], "range": [1.8, 1.5, 1.3]}}, "outward": {"barrier_eV": {"rev-vdW-DF2": 1.71, "RPBE": 1.56, "BEEF-vdW": 1.62, "r²SCAN+rVV10": 1.8, "range": "0.24 eV, 14% of their mean size"}, "rev-vdW-DF2_zero_point_change_to_the_top_eV": 0.0, "rev-vdW-DF2_prefactor_at_300_°C_per_s": "6.1e+12", "log10_rate_constant_per_s": {"rev-vdW-DF2": [-5.4, -2.2, 0.0], "RPBE": [-3.8, -0.9, 1.2], "BEEF-vdW": [-4.5, -1.5, 0.7], "r²SCAN+rVV10": [-6.4, -3.0, -0.7], "range": [2.6, 2.1, 1.9]}}, "top_in_rev-vdW-DF2": {"depth_Å": 1.66, "height_over_the_clean_face's_outermost_atoms_Å": -1.9, "nearest_neighbours_Å": {"Co": [1.72, 1.73, 1.73]}, "bader_charge_e": -0.94, "largest_move_of_a_film_atom_Å": 0.3, "strain_energy_of_the_film_without_its_guests_on_the_structures_mesh_eV": 1.64, "change_of_the_cell's_moment_μB": -0.4, "wavenumbers_cm-1": "714 719", "it_and_its_neighbours_Å": "O 0.00 0.00 -1.90; Co 0.00 1.72 -1.94; Co 1.49 -0.87 -1.94; Co -1.49 -0.87 -1.94"}, "minima_on_its_two_sides_in_rev-vdW-DF2": {"outer": {"is": "shallow", "depth_Å": 0.48, "eV_against_the_top_on_the_structures_mesh": -1.73}, "inner": {"is": "deep", "depth_Å": 2.75, "eV_against_the_top_on_the_structures_mesh": -1.7}}}}, "run_times": ["rev-vdW-DF2 single points on a crystal at several volumes in VASP (2 atoms): 432 s on 16 vCPUs (AMD EPYC).", "RPBE single points on a crystal at several volumes in VASP (2 atoms): 76 s on 16 vCPUs (AMD EPYC).", "BEEF-vdW single points on a crystal at several volumes in VASP (2 atoms): 399 s on 16 vCPUs (AMD EPYC).", "r²SCAN+rVV10 single points on a crystal at several volumes in VASP (2 atoms): 214 s on 16 vCPUs (AMD EPYC).", "a search with the learned potential PET-MAD, 4 runs (54 to 55 atoms): 26 to 113 s each on 16 vCPUs (AMD EPYC, Intel Xeon).", "rev-vdW-DF2 relaxation of a slab in VASP, with the learned potential PET-MAD choosing the steps, 9 runs (54 to 55 atoms): 1,982 to 6,421 s each on 16 vCPUs (AMD EPYC, Intel Xeon).", "rev-vdW-DF2 single point on a slab in VASP, with Bader's charges by critic2, 7 runs (54 to 55 atoms): 1,865 to 9,937 s each on 16 vCPUs (AMD EPYC, Intel Xeon).", "RPBE, BEEF-vdW and r²SCAN+rVV10 single points on a slab in VASP, 6 runs (54 to 55 atoms): 6,366 to 12,018 s each on 16 vCPUs (AMD EPYC, Intel Xeon).", "rev-vdW-DF2 test for spin, force constants of a guest, and single point without it in VASP, 5 runs (55 atoms): 2,454 to 5,157 s each on 16 vCPUs (AMD EPYC, Intel Xeon).", "rev-vdW-DF2 band between two minima in VASP, with the learned potential PET-MAD choosing the steps, 2 runs (55 atoms): 14,306 to 15,384 s each on 32 vCPUs (AMD EPYC).", "rev-vdW-DF2 relaxation of a molecule, and its single points in four functionals, in VASP, 2 runs (2 to 3 atoms): 132 to 209 s each on 16 vCPUs (AMD EPYC)."]}